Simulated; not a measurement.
{"formula": "SrAg5In2", "space_group": "Immm", "property": "optical response and colour of a metal", "method": {"name": "r²SCAN", "program": "dft", "known_error": "In our tests on 21 metals, its reflectance near 633 nm missed the measured one by 4 percentage points in the median, but by 19 to 28 in copper, TiN and AuAl₂, and in an earlier test by 38 in VN."}, "notes": ["The spectrum is that of independent particles, without local fields or spin–orbit coupling. The free electrons' damping isn't calculated, but taken as 0.1 eV. The transitions between bands are smeared by 0.1 eV, and their lifetimes, which would smooth peaks and dips, are left out.", "A reflectance is a flat surface's at normal incidence, and the colour is that of its mirror reflection in daylight. They and ε are means over polarisations. The film is free-standing and has that mean ε, and the sunlight is AM1.5G. The sphere is far smaller than the wavelength, and a value for a range is a mean over photon energy.", "r²SCAN puts the filled d bands of Ag too high, so any transitions from them begin too low, in a true metal by some tenths of an eV.", "The lowest plasmon is taken as the first energy at which ε₁ rises through zero with an ε₂ under 2, or under 5 if that zero is sharp. The strongest peak of energy loss can lie far higher."], "structure": {"cell": {"a": 4.24, "b": 7.546, "c": 11.431}, "sites": [["Sr", "2a", 0, 0, 0], ["Ag", "2d", 0.5, 0, 0.5], ["Ag", "8l", 0, 0.187, 0.3749], ["In", "4j", 0.5, 0, 0.25]], "relaxed_in": "r²SCAN", "starting_structure": "a calculated one from the Alexandria database"}, "values": {"unscreened_plasma_energy_of_free_electrons_eV": 5.58, "least_unscreened_plasma_energy_over_polarisations_eV": 5.07, "polarisation_of_plasmon_and_onset": "along b", "lowest_plasmon_eV": 7.33, "interband_onset_eV": null, "reflectance_percent": {"450 nm": 67, "550 nm": 80, "633 nm": 79, "650 nm": 79}, "permittivity_at_633_nm": {"ε1": -18, "ε2": 12}, "interband_ε2": {"0.5 eV": 78, "0.75 eV": 37, "1 eV": 35, "1.25 eV": 30, "1.5 eV": 23, "2 eV": 11, "3 eV": 5.0, "5 eV": 4.2}, "plasmonic_quality_−ε1/ε2_at_633_nm": 1.5, "colour_CIELAB": {"L*": 91, "a*": -3, "b*": 9, "C*": 9}, "sunlight_absorbed_by_an_opaque_piece_percent": 24, "daylight_through_a_10_nm_film_percent": 37, "width_of_hyperbolic_range_eV": 0.0, "absorption_of_a_small_sphere_in_water_um2_per_um3": {"400 to 700 nm": 27, "700 to 1350 nm": 3.3}, "mean_interband_ε2_from_800_to_2500_nm": 36}, "ground_state": {"method": "r²SCAN", "program": "dft", "energy_above_hull_meV_per_atom": 82, "magnetic_order": "none"}, "notes_on_the_results": {"notes": ["The free electrons' plasma energy is 5.58 eV (5.7 along a, 5.9 along b and 5.1 along c). The plasmon is given for light polarised along b, where the crystal conducts best. With the transitions between bands, the lowest plasmon lies at 7.33 eV, where that polarisation's ε₁ rises through zero and ε₂, with the free electrons' part, is 1.9. By axis, the lowest plasmons are: 7.75 eV along a, 7.33 eV along b and 7.93 eV along c.", "Up to 8 eV, the mean ε₂ of the transitions between bands has a local peak of 4.6 at 4.4 eV. For light polarised along b, the ε₂ of the transitions between bands is already over 1 at 0.3 eV, the lowest energy that is looked at, so no onset is given. A clear window, in which it stays under 1 just above the plasmon, is looked for only where the plasmon lies under 5 eV.", "At 633 nm, depending on the polarisation, it reflects 77% along a, 85% along b and 77% along c, a contrast of 8 points.", "Between 0.5 and 5 eV, a small sphere of it in water absorbs with its most prominent peak at 3.62 eV, where its cross-section for each volume is 109 μm² per μm³ and ε is −2.8 + 2.3i for the polarisation that absorbs most. The sphere's plasmon needs ε₁ near −3.5 and a small ε₂.", "From 7.34 eV to 7.92 eV, ε₁ is negative for one polarisation and positive for another. But to count as hyperbolic it has to be larger in size than ε₂ in both, and no such range is 0.05 eV wide. Within that stretch it comes nearest at 7.72 eV, where ε is −0.02 + 1.6i along a, 0.25 + 1.9i along b and −0.23 + 1.2i along c."]}, "run_times": {"this_property": ["r²SCAN single point with independent-particle optics (8 atoms, 320 k-points, 80-point k-mesh for the optics, 125 bands, k·p interpolation between the k-points): 80 s on 4 vCPUs (AMD EPYC)."]}}